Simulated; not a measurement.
{"formula": "Ca2Pt4ZnGa3", "space_group": "P-4m2", "property": "electric field gradients and quadrupole couplings", "method": {"name": "r²SCAN", "program": "dft", "known_error": "These runs use's own PAW data, which differ from the ground state's."}, "notes": ["The gradients are for atoms at rest. Vzz is the tensor's principal value of largest size. A coupling is the size of eQVzz/h, for the isotope's tabulated quadrupole moment Q (Stone, IAEA, INDC(NDS)-0833, 2021). A site's number counts its element's sites in the structure's order.", "Spin–orbit coupling is left out, which can move the gradients at and beside Pt. In our tests it moved some heavy elements' by next to nothing, and Bi's in Bi₂Se₃ by over half."], "caution": "Some of these results are doubtful; see the notes after them.", "values": {"sites": {"Ca": {"Vzz_1e21_V_per_m2": 1.5, "asymmetry": 0.22, "isotope": "43Ca", "quadrupole_coupling_size_MHz": 1.48, "highest_NQR_line_MHz": 0.315}, "Pt1": {"Vzz_1e21_V_per_m2": 10.7, "asymmetry": 0.0, "Vzz_axis": "along c"}, "Pt2": {"Vzz_1e21_V_per_m2": 10.8, "asymmetry": 0.0, "Vzz_axis": "along c"}, "Pt3": {"Vzz_1e21_V_per_m2": -16.5, "asymmetry": 0.59, "Vzz_axis": "along c (towards a neighbouring Ga)"}, "Zn": {"Vzz_1e21_V_per_m2": -0.06, "asymmetry": 0.0, "isotope": "67Zn", "quadrupole_coupling_size_MHz": 0.177, "highest_NQR_line_MHz": 0.053}, "Ga1": {"Vzz_1e21_V_per_m2": -3.01, "asymmetry": 0.0, "isotope": "69Ga", "quadrupole_coupling_size_MHz": 12.4, "highest_NQR_line_MHz": 6.22}, "Ga2": {"Vzz_1e21_V_per_m2": -6.25, "asymmetry": 0.01, "isotope": "69Ga", "quadrupole_coupling_size_MHz": 25.9, "highest_NQR_line_MHz": 12.9}}}, "structure": {"cell": {"a": 4.113, "c": 10.909}, "sites": [["Ca", "2g", 0, 0.5, 0.253], ["Pt", "1a", 0, 0, 0], ["Pt", "1b", 0.5, 0.5, 0], ["Pt", "2g", 0, 0.5, 0.6393], ["Zn", "1c", 0.5, 0.5, 0.5], ["Ga", "1d", 0, 0, 0.5], ["Ga", "2g", 0, 0.5, 0.8664]], "relaxed_in": "r²SCAN", "starting_structure": "a calculated one from the Alexandria database"}, "ground_state": {"method": "r²SCAN", "program": "dft", "energy_above_hull_meV_per_atom": 0, "magnetic_order": "none"}, "notes_on_the_results": {"notes": ["By Löwdin's projections in the DFT code, Pt1's d orbitals hold 9.01 electrons, and dxy + dx²−y² − (dxz + dyz)/2 − dz² is −0.09, with z along the axis of Vzz; Pt2's d orbitals hold 9.01 electrons, and dxy + dx²−y² − (dxz + dyz)/2 − dz² is −0.08, with z along the axis of Vzz; Pt3's d orbitals hold 9.16 electrons, and dxy + dx²−y² − (dxz + dyz)/2 − dz² is +0.08, with z along the axis of Vzz. These counts move charge from anions to cations, so they compare only between sites with like neighbours, and to about 0.03 electron. A positive imbalance makes Vzz more positive, but uneven p orbitals, which aren't counted, often outweigh it.", "The gradient at Pt1, Pt2 and Pt3 is what is left of large parts that cancel.", "At Ca, Zn, Ga1 and Ga2, a coarser mesh of k-points may change the gradient by up to a quarter, or by 0.04 × 10²¹ V/m² where it is small.", "We haven't compared a gradient at Pt1, Pt2 and Pt3 with measurement, so the known error doesn't cover it."]}, "run_times": {"this_property": ["r²SCAN single point with electric field gradients (10 atoms, 2,250 k-points): 2.9 min on 4 vCPUs (Intel Xeon).", "r²SCAN single point with electric field gradients on a coarser k-mesh as a check (10 atoms, 968 k-points): 1.9 min on 4 vCPUs (Intel Xeon).", "r²SCAN single point (10 atoms, 486 k-points): 36 s on 4 vCPUs (AMD EPYC).", "Together these used 22 vCPU-minutes."]}}